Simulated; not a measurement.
{"formula": "ZrNiSb", "space_group": "F-43m", "property": "Bader charges", "method": {"name": "r²SCAN, with Bader's analysis of the density", "program": "our DFT code", "known_error": "In our tests on over 100 crystals, our DFT code's and VASP's mean charges of an element differed by 0.01 e in the median, and by about 0.3 e at most, in perchlorates, where our DFT code's match a calculation with all the electrons."}, "notes": ["A Bader charge is not an oxidation state: in a salt it's usually smaller, and in an alloy it also counts how the atoms share the space.", "Our own script averages the atoms' charges, and gives any maximum of the density on a bond between two like atoms of a non-metal or metalloid to those atoms.", "Electrons between the atoms, as in an electride, count as an atom's unless the density has a maximum there.", "The values leave out spin–orbit coupling."], "structure": {"cell": {"a": 6.114}, "sites": [["Zr", "4a", 0, 0, 0], ["Ni", "4c", 0.25, 0.25, 0.25], ["Sb", "4b", 0.5, 0.5, 0.5]], "relaxed_in": "r²SCAN", "starting_structure": "a calculated one from the Open Quantum Materials Database"}, "values": {"mean_charges_e": {"Zr": 1.5, "Ni": -0.81, "Sb": -0.7}, "mean_basin_volumes_Å3": {"Zr": 15.2, "Ni": 15.3, "Sb": 26.7}}, "ground_state": {"method": "r²SCAN", "program": "our DFT code", "energy_above_hull_meV_per_atom": 37, "magnetic_order": "none"}, "run_times": {"this_property": ["Our DFT code, r²SCAN single point with Bader charges (3 atoms, 15×15×15 k-mesh): 24 s on 4 vCPUs (Intel Xeon)."]}}